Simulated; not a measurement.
{"formula": "Y10CoZn3", "space_group": "P6_3/mmc", "property": "altermagnetism and spin splitting", "method": {"name": "r²SCAN", "program": "dft", "known_error": "Its classing of a given order agreed with a second analysis for all 137 antiferromagnets in our tests, so it is as sure as the calculated order and structure."}, "notes": ["In the calculated order, spins are opposed in all of the Co–Co pairs at 7.25 Å and in none at 9.49 Å. The real crystal's pattern can be another.", "The remaining notes are on the crystal's structure and ground state.", "r²SCAN puts the magnetic metals Cr, Fe and Co too low in energy beside many of their compounds, so one that has been made can seem unstable, most of all where that element is among its competing phases."], "caution": "The crystal's structure or ground state is in some doubt; see the notes after the results.", "structure": {"cell": {"a": 9.488, "c": 9.502}, "sites": [["Y", "2a", 0, 0, 0], ["Y", "6h", 0.5435, 0.087, 0.25], ["Y", "12k", 0.2092, 0.4184, 0.0652], ["Co", "2c", "1/3", "2/3", 0.25], ["Zn", "6h", 0.8855, 0.771, 0.25]], "relaxed_in": "r²SCAN", "starting_structure": "a guess, made by putting other elements into another crystal's structure, and relaxing or resizing it with learned potentials"}, "values": {"is_altermagnet": false, "largest_spin_moment_within_a_sphere_μB": 0.32}, "ground_state": {"method": "r²SCAN", "program": "dft", "energy_above_hull_meV_per_atom": 12, "magnetic_order": "antiferromagnetic", "kind_of_order_is_decided_in_this_method": false}, "notes_on_the_results": {"notes": ["It isn't an altermagnet, since an inversion takes one spin's atoms to the other's, which makes the two spins' bands the same at every k-point. None of the orders that were searched is one.", "The remaining notes are on the crystal's structure and ground state.", "The magnetic order is undecided, since the lowest states are too close to rank with confidence. DFT often gives a metal weak moments that the real one lacks, so this one's may not be real."]}}